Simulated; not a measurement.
{"formula": "Ba2AgAu6Bi", "space_group": "C2/m", "property": "relaxed structure and formation energy", "method": {"name": "r²SCAN", "program": "our DFT code", "known_error": "On alloys and other crystals with few anions or none in our tests, it missed measured formation enthalpies by 0.05 eV per atom and volumes by 1.5% on average. Its competing phases and elements may have used any of our builds. Put on one zero, their energies agreed within 0.13 meV per atom in nine of ten, but about one magnetic run in fifty ended in another state."}, "notes": ["A learned potential took the relaxation's first steps, and DFT finished it. No distortion of lower symmetry was looked for, except any that an order of spins or orbitals brings, so the crystal may be unstable against one.", "The values with spin–orbit coupling rest on a further run, with no atom moved. All the others leave it out. In our tests on six compounds, our DFT code and VASP differed by 0.01 eV per atom on average in the coupling's effect on the formation energy.", "The hull is built from a list of measured and predicted phases of these elements, in the same method. Most of those were relaxed by a learned potential and then loosely by DFT, which in a few left the potential's cell as it was.", "In our tests the cohesive energies of 22 transition metals missed by 0.4 eV per atom on average, and a compound carries its elements' errors in proportion.", "Without spin–orbit coupling, which lowers free atoms of Tl, Pb, Bi and Po, the cohesive energy is too high.", "The states at the Fermi level are averaged over about 0.1 eV.", "A label such as Au1 counts that element's sites, in the structure's order.", "The formation energy is relative to bcc Ba, fcc Ag, fcc Au and rhombohedral Bi.", "Our list of phases has no other structure of this formula, so none was compared."], "values": {"formation_energy_eV_per_atom": -0.456, "energy_above_hull_meV_per_atom": 118, "cohesive_energy_eV_per_atom": 3.43, "band_gap_eV": 0.0, "states_at_fermi_level_per_eV_per_atom": 0.33, "unenhanced_sommerfeld_coefficient_mJ_per_K2_per_mol_of_atoms": 0.77, "density_g_per_cm3": 11.03, "volume_Å3_per_atom": 26.7, "magnetic_order": "none", "formation_energy_with_spin_orbit_eV_per_atom": -0.438, "band_gap_with_spin_orbit_eV": 0.0, "states_at_fermi_level_with_spin_orbit_per_eV_per_atom": 0.32, "dimensions_of_bonding": 3, "is_polar": false, "nearest_neighbours_Å": {"Ag–Au": 2.73, "Au–Au": 2.75, "Au–Bi": 2.94, "Ba–Au": 3.44}, "neighbours": {"Ba": "9 Au at 3.44 to 3.80 Å, 2 Ag at 3.67 Å and 2 Bi at 3.76 Å", "Ag": "6 Au (4 at 2.73 and 2 at 2.97 Å) and 4 Ba at 3.67 Å", "Au1": "6 Au (2 at 2.82, 2 at 3.05 and 2 at 3.19 Å), 1 Bi at 2.96 Å, 1 Ag at 2.97 Å and 3 Ba (2 at 3.44 and 1 at 3.63 Å)", "Au2": "1 Ag at 2.73 Å, 4 Au at 2.75 to 3.05 Å, 1 Bi at 2.94 Å and 3 Ba (1 at 3.45, 1 at 3.55 and 1 at 3.80 Å)", "Bi": "6 Au (4 at 2.94 and 2 at 2.96 Å) and 4 Ba at 3.76 Å"}, "lowest_mixture_of_other_formulas": [{"formula": "BaAu5", "space_group": "P6/mmm", "share_of_atoms": 0.533, "formation_energy_eV_per_atom": -0.486, "structure_is_from": "the Materials Project"}, {"formula": "BaAuBi", "space_group": "P6_3/mmc", "share_of_atoms": 0.3, "formation_energy_eV_per_atom": -0.934}, {"formula": "Ag3Au", "space_group": "Pm-3m", "share_of_atoms": 0.133, "formation_energy_eV_per_atom": -0.059, "structure_is_from": "the Materials Project"}, {"formula": "BaAu2", "space_group": "P6/mmm", "share_of_atoms": 0.033, "formation_energy_eV_per_atom": -0.816, "structure_is_from": "the Materials Project"}], "energy_above_that_mixture_meV_per_atom": 118}, "structure": {"cell": {"a": 13.587, "b": 5.532, "c": 9.785, "beta": 133.45}, "sites": [["Ba", "4i", 0.4634, 0, 0.2081], ["Ag", "2a", 0, 0, 0], ["Au", "4i", 0.1701, 0, 0.4133], ["Au", "8j", 0.2374, 0.2514, 0.2365], ["Bi", "2c", 0, 0, 0.5]], "relaxed_in": "r²SCAN", "before_relaxation": {"source": "a calculated one from the Alexandria database", "space_group": "C2/m", "cell": {"a": 13.698, "b": 5.604, "c": 9.853, "beta": 133.28}, "sites": [["Ba", "4i", 0.4645, 0, 0.2079], ["Ag", "2a", 0, 0, 0], ["Au", "4i", 0.1694, 0, 0.4126], ["Au", "8j", 0.2391, 0.2508, 0.2365], ["Bi", "2c", 0, 0, 0.5]]}}, "notes_on_the_results": {"notes": ["No lower state came from starting with parallel spins."]}, "run_times": {"relaxation_and_ground_state": ["The learned potential PET-MAD, first guess at the structure, which DFT may not use (10 atoms): 11 s on 4 vCPUs (AMD EPYC).", "Our DFT code, r²SCAN single point, 2 runs (10 atoms): 17 s (144 k-points, light settings) and 23 s (32 k-points, spin-polarised) on 4 vCPUs (Intel Xeon).", "Our DFT code, r²SCAN single point, 3 runs (10 atoms): from 12 s (144 k-points, spin-polarised, light settings) to 18 s (375 k-points) on 16 vCPUs (Intel Xeon), summing to 43 s.", "Our DFT code, r²SCAN relaxation (10 atoms, 160 k-points, 6 steps): 18 s on 16 vCPUs (Intel Xeon).", "Our DFT code, r²SCAN single point with band energies (10 atoms, 160 k-points, bands at 258 k-points): 25 s on 16 vCPUs (Intel Xeon).", "Our DFT code, r²SCAN single point with density of states (10 atoms, 81 k-points, 648-point k-mesh for the density of states): 19 s on 16 vCPUs (Intel Xeon).", "Our DFT code, r²SCAN+SOC single point with density of states (10 atoms, 81 k-points, 648-point k-mesh for the density of states): 59 s on 16 vCPUs (Intel Xeon).", "Together these used 47 vCPU-minutes."]}}